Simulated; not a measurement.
{"formula": "MoS2", "space_group": "P-3m1", "property": "orbital make-up of the electronic states", "method": {"name": "r²SCAN+rVV10, with Löwdin's projections of the states", "program": "our DFT code", "known_error": "In our tests on 61 crystals, our DFT code and VASP agreed within 0.05 eV on a centre and 1 point on a share nine times in ten, but another choice of orbitals often changes a share by 10 to 60% of itself, and typically moves a centre by 0.1 eV, or by 0.3 for an early metal's d and 0.7 for a metal's p."}, "notes": ["Our DFT code projects the states on free atoms' orbitals, made orthogonal by Löwdin's method, and our own script averages over energy, so counts and shares are approximate.", "A shell's centre is the mean energy of the middle 80% of its filled states, over all its element's atoms, and its marks are the means around their 10% and 90% points. Its count includes its share of the bonds, so a formally empty shell has one too.", "Energies are from the Fermi level, and states are counted down to −17 eV. A shell may have gaps between its marks, so its centre is a mean and needn't be a level. Weight in a distant band can pull a mark far out, and the centre too.", "Densities of states are of both spins, and are converged to about 5%, except beside narrow peaks and in dips. Those at the Fermi level are averaged over about 0.1 eV, so beside a steep edge they take in its tail.", "The rest of the states lies in shells that aren't named, such as most elements' outer s, or in no orbital, as between the atoms. Most metals' empty p shells aren't projected on, so their neighbours' counts and shares take in part of that weight."], "values": {"filled_shells": {"Mo 4d": {"electrons_per_atom": 5.1, "centre_eV": -3.88, "lower_mark_eV": null, "upper_mark_eV": -0.8}, "S 3p": {"electrons_per_atom": 4.3, "centre_eV": -4.16, "lower_mark_eV": -6.3, "upper_mark_eV": -1.7}}, "states_at_the_fermi_level_per_eV_per_atom": 0.36, "mean_states_per_eV_per_atom_in_ranges_from_the_fermi_level": {"−1.5 to 0 eV": 0.42, "−0.3 to 0 eV": 0.27, "0 to 0.3 eV": 0.63, "0 to 1.5 eV": 0.74}, "shares_at_the_fermi_level_percent": {"Mo 4d": 51, "S 3p": 46, "the rest": 3}, "states_at_the_fermi_level_per_eV_per_atom_of_its_element": {"Mo 4d": 0.56, "S 3p": 0.25}}, "structure": {"cell": {"a": 3.219, "c": 5.971}, "sites": [["Mo", "1a", 0, 0, 0], ["S", "2d", "1/3", "2/3", 0.259]], "relaxed_in": "r²SCAN+rVV10", "starting_structure": "a calculated one from the Open Quantum Materials Database"}, "ground_state": {"method": "r²SCAN+rVV10", "program": "our DFT code", "energy_above_hull_meV_per_atom": 293, "magnetic_order": "none"}, "notes_on_the_results": {"notes": ["Part of Mo 4d lies far down, among the s bands, which pull its lower mark down to −9.0 eV, so that isn't given as a value.", "Within 1.5 eV of the Fermi level the density of states, per eV and atom and averaged over about 0.1 eV, is highest (1.11) at +0.90 eV. It stays above half of that from +0.12 to +1.03 eV. Within 1.5 eV of the Fermi level it is lowest (0.26) at −0.20 eV.", "The remaining notes are on the crystal's structure and ground state.", "The crystal lies 293 meV per atom above another structure of this formula, a measured one (COD 1531960) in space group P6_3/mmc."]}, "run_times": {"this_property": ["Our DFT code, r²SCAN+rVV10 single point with density of states (3 atoms, 1,014 k-points, 5,819-point k-mesh for the density of states): 14 s on 4 vCPUs (AMD EPYC)."]}}